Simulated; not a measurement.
{"formula": "PrScO3", "space_group": "Pnma", "property": "relaxed structure and ground state", "method": {"name": "optB86b-vdW", "program": "VASP 6.6.1", "in_general": "The crystal is relaxed with density functional theory in VASP, a plane-wave PAW code, using optB86b-vdW, a nonlocal van der Waals functional, with spin. DFT starts from a learned potential's guess (PET-MAD or PET-OMat) where that lies near the starting structure, and from the starting structure too where the guess goes far. A few collinear magnetic orders are tried wherever a moment survives, and the relaxation keeps the starting symmetry unless such an order lowers it. All this is at 0 K, for perfectly ordered crystals, without zero-point energy, spin–orbit coupling or a Hubbard U. VASP gives the energies, forces and stresses, and our own optimiser moves the atoms and the cell, with the stress corrected for the finite cutoff.", "caveats": ["Holding 4f in the core can leave false steps in formation energy against La and Lu, which keep it in the valence. We haven't measured them in optB86b-vdW. A frozen 4f shell overstates the lanthanides' contraction. In our r²SCAN tests against measured cells, insulators' volumes were typically 2% too large with Pr or Nd and 1 to 2% too small with Dy to Tm, against 0.5% too large with Y, La or Lu.", "Our PAW files hold the 4f electrons of Pr in the core, as those of a trivalent ion, so its 4f moments and levels are left out unless a method treats that shell by name."]}, "notes": ["Pr is calculated as trivalent, with its 4f electrons held in the core, so their moment and levels are left out.", "Holding 4f in the core can leave false steps in formation energy against La and Lu, which keep it in the valence. We haven't measured them in optB86b-vdW. A frozen 4f shell overstates the lanthanides' contraction. In our r²SCAN tests against measured cells, insulators' volumes were typically 2% too large with Pr or Nd and 1 to 2% too small with Dy to Tm, against 0.5% too large with Y, La or Lu."], "values": {"volume_Å3_per_atom": 13.09, "density_g_per_cm3": 5.93, "formation_energy_eV_per_atom": -3.688, "band_gap_eV": 4.33, "least_direct_gap_eV": 4.33, "magnetic_order_without_4f_moments": "none"}, "structure": {"cell": {"a": 5.808, "b": 8.039, "c": 5.608}, "sites": [["Pr", "4c", 0.0542, 0.25, 0.4856], ["Sc", "4a", 0, 0, 0], ["O", "4c", 0.4638, 0.25, 0.6037], ["O", "8d", 0.2017, 0.555, 0.7007]], "relaxed_in": "optB86b-vdW", "starting_structure": "a measured one from the Crystallography Open Database", "before_relaxation": {"space_group": "Pnma", "cell": {"a": 5.78, "b": 8.025, "c": 5.608}, "sites": [["Pr", "4c", 0.0507, 0.25, 0.4879], ["Sc", "4a", 0, 0, 0], ["O", "4c", 0.4605, 0.25, 0.6052], ["O", "8d", 0.1992, 0.5555, 0.6977]]}}, "measured": ["Measured at 298 K: a = 5.780 Å, b = 8.025 Å and c = 5.608 Å (Gesing et al., Zeitschrift für Kristallographie - New Crystal Structures 224, 365, 2009; COD 8103032). The relaxed volume is 0.7% larger. In the measured cell, the relaxed fractional coordinates put every atom within 0.03 Å of its measured place."], "notes_on_the_results": {"notes": ["Relaxed PrScO₃: space group Pnma, 20 atoms in the primitive cell, 13.09 Å³ per atom, 5.93 g/cm³", "Neighbours: Pr has 8 O at 2.36 to 2.86 Å [1 more O at 3.35 Å]. Sc has 6 O (2 at 2.09, 2 at 2.10 and 2 at 2.11 Å) [ScO₆ octahedron]. O1 has 2 Sc at 2.10 Å (146° apart) and 2 Pr at 2.36 and 2.47 Å. O2 has 2 Sc at 2.09 and 2.11 Å (147° apart) and 3 Pr (1 at 2.40, 1 at 2.65 and 1 at 2.86 Å). The shortest Pr–Sc distance is 3.28 Å and Pr–Pr 3.93 Å.", "Formation energy: −3.688 eV per atom, from double hcp Pr (space group P6_3/mmc), hcp Sc (space group P6_3/mmc) and O₂ molecules.", "Magnetism: no moments survive from a start with parallel spins. Pr's 4f moment is left out, since its 4f electrons are held in the core.", "Band gap (optB86b-vdW): 4.33 eV, direct, at Γ."]}, "run_times": {"this_calculation": ["VASP, optB86b-vdW single point, 2 runs (20 atoms): 2.3 min (90 k-points) and 2.4 min (24 k-points, spin-polarised, light settings) on 32 vCPUs (AMD EPYC).", "The learned potential PET-OMat, finite-difference Hessian to precondition DFT's relaxation (20 atoms): 13 s on 4 vCPUs (AMD EPYC).", "VASP, optB86b-vdW relaxation (20 atoms, 24 k-points, 3 steps): 3.1 min on 32 vCPUs (Intel Xeon).", "VASP, optB86b-vdW single point with band energies (20 atoms, 36 k-points, bands at 76 k-points): 4.0 min on 32 vCPUs (AMD EPYC).", "Together these used 6.3 vCPU-hours."]}}